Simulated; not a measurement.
{"formula": "K2NaTiF6", "space_group": "Immm", "property": "Bader charges", "method": {"name": "r²SCAN+U (U = 1.4 eV on Ti), with Bader's analysis of the density", "program": "our DFT code", "known_error": "In our tests on over 100 crystals, our DFT code's and VASP's mean charges of an element differed by 0.01 e in the median, and by about 0.3 e at most, in perchlorates, where our DFT code's match a calculation with all the electrons."}, "notes": ["A Bader charge is not an oxidation state: in a salt it's usually smaller, and in an alloy it also counts how the atoms share the space.", "Our own script averages the atoms' charges, and gives any maximum of the density on a bond between two like atoms of a non-metal or metalloid to those atoms.", "The remaining notes are on the crystal's structure and ground state.", "In our tests on five chlorides and bromides, the gap in r²SCAN with a U was up to 1.5 eV too narrow. We have tested no fluoride, whose gap may be several eV too narrow.", "r²SCAN+U can choose the wrong magnetic order, or give one to a crystal that really has none.", "A U can give moments to a compound with one d electron that really has none, as it does the metal SrVO₃, and VO₂, whose ions really pair.", "With a U, an order of the d orbitals can distort a crystal far more than it really does."], "caution": "The crystal's structure or ground state is in some doubt; see the notes after the results.", "structure": {"cell": {"a": 5.831, "b": 5.955, "c": 8.418}, "sites": [["K", "4i", 0, 0, 0.25], ["Na", "2b", 0, 0.5, 0.5], ["Ti", "2d", 0.5, 0, 0.5], ["F", "4j", 0.5, 0, 0.2629], ["F", "8n", 0.2322, 0.2623, 0]], "relaxed_in": "r²SCAN+U (U = 1.4 eV on Ti)", "starting_structure": "a calculated one from the Materials Project"}, "values": {"mean_charges_e": {"K": 0.9, "Na": 0.9, "Ti": 2.18, "F": -0.82}, "mean_basin_volumes_Å3": {"K": 19.3, "Na": 7.3, "Ti": 7.8, "F": 15.4}}, "ground_state": {"method": "r²SCAN+U", "program": "our DFT code", "energy_above_hull_meV_per_atom": 0, "magnetic_order": "ferromagnetic", "kind_of_order_is_decided_in_this_method": false}, "notes_on_the_results": {"notes": ["The remaining notes are on the crystal's structure and ground state.", "The crystal's relaxation began in space group Fm-3m with 10 atoms in the primitive cell, and didn't keep that symmetry.", "The magnetic order is undecided, since the lowest states are too close to rank with confidence.", "The gap depends on the order: in r²SCAN+U and on the same k-points, another state, with opposed spins and no net moment, has a gap that is 0.06 eV wider."]}, "run_times": {"this_property": ["Our DFT code, r²SCAN+U single point with Bader charges (10 atoms, 300 k-points, spin-polarised): 53 s on 4 vCPUs (Intel Xeon)."]}}